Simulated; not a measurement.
{"formula": "LaInSnGe", "space_group": "Pmmm", "property": "plasma frequency and Fermi velocity", "method": {"name": "r²SCAN", "program": "The DFT code and BoltzTraP2 26.3.1", "known_error": "In our tests on 28 metals, its plasma frequencies missed the measured ones by 13% in the median and were mostly too high, most of all in the magnets Fe and FeSn, at 1.7 and 2.6 times the measured."}, "notes": ["BoltzTraP2 interpolated the bands from 840 irreducible k-points. The sums over the Fermi surface are at 300 K, without spin–orbit coupling. The plasma frequency is Drude's, unscreened. All electrons are taken to have one mean free path λ, which isn't calculated. Correlations that make electrons heavier are left out."], "structure": {"cell": {"a": 4.496, "b": 4.612, "c": 4.914}, "sites": [["La", "1a", 0, 0, 0], ["In", "1g", 0, 0.5, 0.5], ["Sn", "1d", 0.5, 0, 0.5], ["Ge", "1f", 0.5, 0.5, 0]], "relaxed_in": "r²SCAN", "starting_structure": "a calculated one from the Alexandria database"}, "values": {"plasma_frequency_eV": 6.63, "rms_fermi_velocity_1e5_m_per_s": 9.49, "resistivity_times_mean_free_path_1e-16_ohm_m2": 11.4, "lowest_plasma_frequency_eV": 6.25, "highest_plasma_frequency_eV": 6.85, "resistivity_times_mean_free_path_along_best_axis_1e-16_ohm_m2": 10.7, "resistivity_times_mean_free_path_along_worst_axis_1e-16_ohm_m2": 12.7}, "ground_state": {"method": "r²SCAN", "program": "dft", "energy_above_hull_meV_per_atom": 66, "magnetic_order": "none"}, "notes_on_the_results": {"notes": ["The plasma frequency is 6.85 eV along b, 6.76 along c and 6.25 along a, with a root mean square of 6.63. On their own k-mesh, these sums have 0.47 states per eV and atom at the Fermi level.", "The resistivity times λ is 10.7 × 10⁻¹⁶ Ω m² along c, 11.1 along b and 12.7 along a, with a harmonic mean of 11.4."]}, "run_times": {"this_property": ["r²SCAN single point with band energies, 4 runs (4 atoms, 432 k-points): from 11 s (bands at 128 k-points) to 16 s (bands at 320 k-points) on 4 vCPUs (AMD EPYC), summing to 57 s.", "r²SCAN single point with band energies (4 atoms, 432 k-points, bands at 840 k-points): 10 s on 16 vCPUs (AMD EPYC).", "BoltzTraP2, band interpolation and Boltzmann transport, 3 runs (4 atoms): from 11 s (5 bands, 840 irreducible k-points) to 12 s (4 bands, 330 irreducible k-points) on 4 vCPUs (AMD EPYC), summing to 35 s.", "Together these used 8.8 vCPU-minutes."]}}